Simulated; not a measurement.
{"formula": "V8Mn", "space_group": "I4/mmm", "property": "orbital make-up of the electronic states", "method": {"name": "r²SCAN, with Löwdin's projections of the states", "program": "our DFT code", "known_error": "In our tests on 61 crystals, our DFT code and VASP agreed within 0.05 eV on a centre and 1 point on a share nine times in ten, but another choice of orbitals often changes a share by 10 to 60% of itself, and typically moves a centre by 0.1 eV, or by 0.3 for an early metal's d and 0.7 for a metal's p."}, "notes": ["Our DFT code projects the states on free atoms' orbitals, made orthogonal by Löwdin's method, and our own script averages over energy, so counts and shares are approximate.", "A shell's centre is the mean energy of the middle 80% of its filled states, over all its element's atoms, and its marks are the means around their 10% and 90% points. Its count includes its share of the bonds, so a formally empty shell has one too.", "Energies are from the Fermi level, and states are counted down to −12 eV, or −17 for V 3d. A shell may have gaps between its marks, so its centre is a mean and needn't be a level. Weight in a distant band can pull a mark far out, and the centre too.", "Densities of states are of both spins, and are converged to about 5%, except beside narrow peaks and in dips. Those at the Fermi level are averaged over about 0.1 eV, so beside a steep edge they take in its tail.", "The rest of the states lies in shells that aren't named, such as most elements' outer s, or in no orbital, as between the atoms. Most metals' empty p shells aren't projected on, so their neighbours' counts and shares take in part of that weight.", "The remaining notes are on the crystal's structure and ground state.", "r²SCAN can give a metal moments that are too large, or that the real one lacks, and can choose the wrong order."], "caution": "The crystal's structure or ground state is in some doubt; see the notes after the results.", "structure": {"cell": {"a": 8.902, "c": 2.936}, "sites": [["V", "8h", 0.3372, 0.3372, 0], ["V", "8i", 0.3337, 0, 0], ["Mn", "2a", 0, 0, 0]], "relaxed_in": "r²SCAN", "starting_structure": "a calculated one from the Alexandria database"}, "values": {"filled_shells": {"V 3d": {"electrons_per_atom": 4.0, "centre_eV": -1.43, "lower_mark_eV": -3.0, "upper_mark_eV": -0.3}, "Mn 3d": {"electrons_per_atom": 5.9, "centre_eV": -1.84, "lower_mark_eV": -3.2, "upper_mark_eV": -0.6}}, "states_at_the_fermi_level_per_eV_per_atom": 1.34, "mean_states_per_eV_per_atom_in_ranges_from_the_fermi_level": {"−1.5 to 0 eV": 1.68, "−0.3 to 0 eV": 1.63, "0 to 0.3 eV": 1.1, "0 to 1.5 eV": 0.78}, "shares_at_the_fermi_level_percent": {"V 3d": 81, "Mn 3d": 6, "the rest": 13}, "states_at_the_fermi_level_per_eV_per_atom_of_its_element": {"V 3d": 1.22, "Mn 3d": 0.72}}, "ground_state": {"method": "r²SCAN", "program": "our DFT code", "energy_above_hull_meV_per_atom": 14, "magnetic_order": "ferrimagnetic", "kind_of_order_is_decided_in_this_method": false}, "notes_on_the_results": {"notes": ["Within 1.5 eV of the Fermi level the density of states, per eV and atom and averaged over about 0.1 eV, is highest (1.78) at −0.35 eV. It stays above half of that from −1.83 to +0.28 eV, which reaches beyond those 1.5 eV. Within 1.5 eV of the Fermi level it is lowest (0.45) at +0.70 eV.", "The remaining notes are on the crystal's structure and ground state.", "The magnetic order is undecided, since the lowest states are too close to rank with confidence."]}, "run_times": {"this_property": ["Our DFT code, r²SCAN single point with density of states (9 atoms, 13×13×13 k-mesh, 23×23×23 k-mesh for the density of states, spin-polarised): 2.6 min on 16 vCPUs (AMD EPYC)."]}}